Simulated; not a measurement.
{"formula": "Ca2Ru2B2C", "space_group": "C2/m", "property": "relaxed structure and formation energy", "method": {"name": "r²SCAN", "program": "dft", "known_error": "On alloys and other crystals with few anions or none in our tests, it missed measured formation enthalpies by 0.05 eV per atom and volumes by 1.5% on average. Its competing phases and elements may have used any of our builds. Put on one zero, their energies agreed within 0.13 meV per atom in nine of ten, but about one magnetic run in fifty ended in another state."}, "notes": ["A learned potential took the relaxation's first steps, and DFT finished it. No distortion of lower symmetry was looked for, except any that an order of spins or orbitals brings, so the crystal may be unstable against one.", "The hull is built from a list of measured and predicted phases of these elements, in the same method. Most of those were relaxed by a learned potential and then loosely by DFT, which in a few left the potential's cell as it was.", "In our tests the cohesive energies of 22 transition metals missed by 0.4 eV per atom on average, and a compound carries its elements' errors in proportion.", "The states at the Fermi level are averaged over about 0.1 eV.", "Our list of phases has no other structure of this formula, so none was compared."], "values": {"formation_energy_eV_per_atom": -0.334, "energy_above_hull_meV_per_atom": 36, "cohesive_energy_eV_per_atom": 5.58, "band_gap_eV": 0.0, "states_at_fermi_level_per_eV_per_atom": 0.56, "unenhanced_sommerfeld_coefficient_mJ_per_K2_per_mol_of_atoms": 1.33, "density_g_per_cm3": 4.77, "volume_Å3_per_atom": 15.7, "magnetic_order": "none", "dimensions_of_bonding": 3, "is_polar": false, "nearest_neighbours_Å": {"Ru–C": 1.86, "Ru–B": 2.07, "Ca–C": 2.62}, "neighbours": {"Ca": "2 C at 2.62 Å (91° apart)", "Ru": "1 C at 1.86 Å, 3 B (2 at 2.07 and 1 at 2.13 Å) and 2 Ru at 2.77 Å [RuCB₃, with angles of 97, 109, 113 and 130°]", "B": "3 Ru (2 at 2.07 and 1 at 2.13 Å)", "C": "2 Ru at 1.86 Å (180° apart) and 4 Ca at 2.62 Å"}, "shortest_distances_of_other_pairs_Å": {"Ca–B": 2.92, "Ca–Ru": 3.16, "Ca–Ca": 3.49}, "lowest_mixture_of_other_formulas": [{"formula": "CaRu2B2", "space_group": "I4/mmm", "share_of_atoms": 0.476, "formation_energy_eV_per_atom": -0.421, "structure_is_from": "Alexandria"}, {"formula": "CaRuB", "space_group": "P4/nmm", "share_of_atoms": 0.286, "formation_energy_eV_per_atom": -0.36, "structure_is_from": "Alexandria"}, {"formula": "Ca2C3", "space_group": "C2/m", "share_of_atoms": 0.238, "formation_energy_eV_per_atom": -0.28, "structure_is_from": "our own calculations"}], "energy_above_that_mixture_meV_per_atom": 36}, "structure": {"cell": {"a": 10.8, "b": 3.752, "c": 6.76, "beta": 126.65}, "sites": [["Ca", "4i", 0.4322, 0, 0.6784], ["Ru", "4i", 0.1994, 0, 0.0882], ["B", "4i", 0.2039, 0, 0.7781], ["C", "2a", 0, 0, 0]], "relaxed_in": "r²SCAN", "before_relaxation": {"source": "a calculated one from the Alexandria database", "space_group": "C2/m", "cell": {"a": 10.881, "b": 3.801, "c": 6.777, "beta": 127.03}, "sites": [["Ca", "4i", 0.4319, 0, 0.6791], ["Ru", "4i", 0.2001, 0, 0.0892], ["B", "4i", 0.2055, 0, 0.7797], ["C", "2a", 0, 0, 0]]}}, "notes_on_the_results": {"notes": ["The strongest bonds, judged by their lengths, form a three-dimensional network only if contacts that aren't among the listed neighbours are counted too, of which the shortest is Ca–Ru at 3.20 Å.", "The formation energy is relative to fcc Ca, hcp Ru, α-rhombohedral B and graphite.", "No lower state came from starting with parallel or opposed spins."]}, "run_times": {"relaxation_and_ground_state": ["The learned potential PET-MAD, first guess at the structure, which DFT may not use (7 atoms): 11 s on 4 vCPUs (AMD EPYC).", "r²SCAN single point, 6 runs (7 atoms): from 7 s (288 k-points, light settings) to 18 s (288 k-points, spin-polarised, light settings) on 4 vCPUs (AMD EPYC), summing to 71 s.", "r²SCAN single point, 5 runs: from 6 s to 10 s (both of those: 14 atoms, 144 k-points, spin-polarised, light settings) on 16 vCPUs (AMD EPYC), summing to 43 s.", "r²SCAN relaxation, 2 runs (7 atoms, 6 steps): 10 s (360 k-points) and 14 s (882 k-points) on 16 vCPUs (AMD EPYC).", "r²SCAN single point with band energies (7 atoms, 432 k-points, bands at 543 k-points): 9 s on 16 vCPUs (AMD EPYC).", "Together these used 26 vCPU-minutes."]}}